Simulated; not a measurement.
{"formula": "SnSe5", "space_group": "C2/m", "property": "Seebeck coefficient against doping and temperature", "of": {"carriers": "holes"}, "method": {"name": "Boltzmann equation at a constant relaxation time, on r²SCAN's bands with spin–orbit coupling and without rVV10", "program": "The DFT code and BoltzTraP2 26.3.1", "known_error": "In our tests on 18 doped crystals with gaps under 1 eV in r²SCAN, it missed 76 measured coefficients by 24 μV/K in the median, and nine in ten by under 100."}, "notes": ["BoltzTraP2 interpolated the bands from 686 k-points that symmetry leaves distinct, and misses further points near the edges by about 3 meV.", "The undoped values hang on the gap, and the coefficient above all on the assumption that electrons and holes have the same relaxation time. At 300 K they hold only for a perfect crystal, since a real one's defects can outnumber so few carriers. At 300 K the coefficient can be tens of μV/K off, since the sums count no state over 18 kT from the Fermi level.", "Each mass is that of one parabolic band with as many holes and the same conductivity or Seebeck coefficient. Those are of the holes alone, and count the undoped crystal's own among them.", "The values without an axis are for grains of all orientations side by side. In so low a symmetry the axes are the conductivity's principal ones, which are found anew at each doping and temperature.", "While one sign of carrier conducts, the coefficient depends on how the relaxation time changes with energy, and not on its length. The second set of values has scattering in proportion to the density of states, which in doped crystals missed measurements by more, nearly always falling short, and sometimes had the wrong sign.", "Doping only moves the Fermi level in the static crystal's bands, which is crude at 10²¹ per cm³. Phonon drag and polarons are left out, and whether the crystal can be so doped or so heated isn't calculated."], "caution": "Some of these results are doubtful; see the notes after them.", "values": {"net_doping_per_cm3": [1e+18, 1e+19, 1e+20, 1e+21], "seebeck_coefficient_microvolt_per_K": {"300 K": [558, 362, 181, 52], "600 K": [292, 455, 270, 110], "900 K": [-124, 158, 324, 159]}, "seebeck_coefficient_with_scattering_by_density_of_states_microvolt_per_K": {"300 K": [469, 277, 116, 17], "600 K": [-211, 350, 196, 42], "900 K": [-295, -206, 212, 77]}, "seebeck_coefficient_by_axis_microvolt_per_K": {"best conducting": {"300 K": [562, 366, 184, 49], "600 K": [425, 457, 267, 97], "900 K": [-25, 246, 314, 139]}, "second": {"300 K": [546, 351, 180, 58], "600 K": [-1, 467, 281, 122], "900 K": [-288, -50, 343, 176]}, "third": {"300 K": [564, 367, 173, 51], "600 K": [348, 435, 261, 132], "900 K": [-10, 237, 324, 188]}}, "conductivity_over_relaxation_time_1e18_per_ohm_m_s": {"300 K": [0.047, 0.47, 4.5, 33], "600 K": [0.064, 0.39, 3.7, 29], "900 K": [0.6, 0.59, 3.0, 25]}, "conductivity_over_relaxation_time_by_axis_1e18_per_ohm_m_s": {"best conducting": {"300 K": [0.077, 0.76, 7.4, 57], "600 K": [0.093, 0.64, 6.2, 48], "900 K": [0.71, 0.82, 4.9, 39]}, "second": {"300 K": [0.037, 0.36, 3.4, 28], "600 K": [0.052, 0.3, 3.0, 25], "900 K": [0.7, 0.51, 2.6, 22]}, "third": {"300 K": [0.027, 0.27, 2.6, 14], "600 K": [0.048, 0.22, 2.0, 15], "900 K": [0.39, 0.43, 1.7, 14]}}, "undoped_seebeck_coefficient_microvolt_per_K": {"300 K": -246, "600 K": -163, "900 K": -154}, "undoped_seebeck_coefficient_with_scattering_by_density_of_states_microvolt_per_K": {"300 K": -740, "600 K": -415, "900 K": -298}, "undoped_seebeck_coefficient_by_axis_microvolt_per_K": {"best conducting": {"300 K": -579, "600 K": -382, "900 K": -303}, "second": {"300 K": 115, "600 K": 20, "900 K": -62}, "third": {"300 K": -250, "600 K": -92, "900 K": -43}}, "undoped_conductivity_over_relaxation_time_1e18_per_ohm_m_s": {"300 K": 0.00014, "600 K": 0.061, "900 K": 0.62}, "undoped_conductivity_over_relaxation_time_by_axis_1e18_per_ohm_m_s": {"best conducting": {"300 K": 0.00017, "600 K": 0.072, "900 K": 0.74}, "second": {"300 K": 0.00016, "600 K": 0.07, "900 K": 0.72}, "third": {"300 K": 0.0001, "600 K": 0.042, "900 K": 0.4}}, "undoped_carriers_of_each_sign_per_cm3": {"300 K": 1100000000000000.0, "600 K": 5e+17, "900 K": 5.7e+18}, "fermi_level_below_the_valence_band_top_eV": {"300 K": [-0.09, -0.03, 0.04, 0.18], "600 K": [-0.25, -0.14, -0.02, 0.16], "900 K": [-0.32, -0.26, -0.1, 0.12]}, "conductivity_mass_in_electron_masses": {"300 K": [0.6, 0.6, 0.63, 0.86], "600 K": [0.73, 0.73, 0.75, 0.96], "900 K": [0.91, 0.92, 0.94, 1.1]}, "seebeck_mass_in_electron_masses": {"300 K": [1.7, 1.7, 1.8, 1.8], "600 K": [1.8, 1.8, 1.9, 2.0], "900 K": [2.0, 2.0, 2.0, 2.2]}, "highest_power_factor_over_relaxation_time_1e10_W_per_m_K2_s": {"300 K": 16, "600 K": 37, "900 K": 63}, "doping_at_that_power_factor_per_cm3": {"300 K": 2e+20, "600 K": 5e+20, "900 K": 1e+21}, "seebeck_coefficient_at_that_power_factor_microvolt_per_K": {"300 K": 139, "600 K": 150, "900 K": 159}, "gap_of_these_bands_eV": 0.51}, "structure": {"cell": {"a": 12.601, "b": 3.793, "c": 6.462, "beta": 100.25}, "sites": [["Sn", "2a", 0, 0, 0], ["Se", "2d", 0, 0.5, 0.5], ["Se", "4i", 0.127, 0, 0.3845], ["Se", "4i", 0.372, 0, 0.1244]], "relaxed_in": "r²SCAN+rVV10", "starting_structure": "a calculated one from the Open Quantum Materials Database"}, "ground_state": {"method": "r²SCAN+rVV10", "program": "dft", "energy_above_hull_meV_per_atom": 102, "magnetic_order": "none"}, "notes_on_the_results": {"notes": ["The undoped crystal's own electrons and holes change the coefficient by 10 μV/K or more up to 10¹⁸ per cm³ at 600 K and up to 10¹⁹ at 900 K, and the second set's often at heavier doping and lower temperature too. Those values, of which some even have their sign reversed, hang on the gap, and on giving electrons and holes the same relaxation time. r²SCAN usually makes a gap too narrow. HSE06 gives these bands a gap of 0.76 eV.", "The bands have a gap of 0.51 eV, against a gap of 0.52 eV without spin–orbit coupling.", "Within 0.3 eV of their top, the valence bands have maxima at a point near k = (0.01, 0.18, −0.5) (2 valleys), at a point near k = (0.01, 0.26, 0) (2 valleys, 0.02 eV lower), at the zone-boundary point k = (0.5, 0.5, 0) (one valley, 0.26 eV lower), at the zone-boundary point k = (0.5, 0.5, 0) (one valley, 0.26 eV lower) and further off at other points. Here k is in the reciprocal axes of the conventional cell. Valleys with a barrier of under 15 meV between them count as one.", "The highest power factor is sought among the dopings of 10¹⁷ to 10²¹ per cm³ that give the coefficient the carriers' own sign, and leave the Fermi level within 0.5 eV of the gap. At 900 K it is still rising at one of those limits.", "The remaining notes are on the crystal's structure and ground state.", "The crystal's relaxation began in space group P-1 with 6 atoms in the primitive cell, and ended within 0.03 Å of the higher symmetry of space group C2/m.", "In r²SCAN+rVV10, a gap as narrow as this crystal's is often half the real one, or less."]}, "run_times": {"this_property": ["r²SCAN single point, 2 runs (6 atoms): 6 s (72 k-points) and 12 s (288 k-points) on 4 vCPUs (AMD EPYC).", "r²SCAN single point with band energies (6 atoms, 168 k-points, bands at 436 k-points): 13 s on 16 vCPUs (AMD EPYC).", "r²SCAN single point with band energies, 2 runs (6 atoms, 168 k-points): 10 s (bands at 82 k-points) and 12 s (bands at 15 k-points) on 4 vCPUs (AMD EPYC).", "r²SCAN+SOC single point with band energies, 3 runs (6 atoms, 128 k-points): from 23 s (bands at 146 k-points) to 39 s (bands at 307 k-points) on 16 vCPUs (AMD EPYC), summing to 94 s.", "BoltzTraP2, band interpolation and Boltzmann transport (6 atoms, 7 bands, 686 irreducible k-points): 17 s on 4 vCPUs (AMD EPYC).", "BoltzTraP2, band interpolation and search for valleys (6 atoms, 7 bands, 686 irreducible k-points): 13 s on 4 vCPUs (AMD EPYC).", "Together these used 33 vCPU-minutes."]}}